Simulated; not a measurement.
{"formula": "Li2IrPdN", "space_group": "P4/mmm", "property": "optical response and colour of a metal", "method": {"name": "r²SCAN", "program": "dft", "known_error": "In our tests on 21 metals, its reflectance near 633 nm missed the measured one by 4 percentage points in the median, but by 19 to 28 in copper, TiN and AuAl₂, and in an earlier test by 38 in VN."}, "notes": ["The spectrum is that of independent particles, without local fields or spin–orbit coupling. The free electrons' damping isn't calculated, but taken as 0.1 eV. The transitions between bands are smeared by 0.1 eV, and their lifetimes, which would smooth peaks and dips, are left out.", "A reflectance is a flat surface's at normal incidence, and the colour is that of its mirror reflection in daylight. They and ε are means over polarisations. The film is free-standing and has that mean ε, and the sunlight is AM1.5G. The sphere is far smaller than the wavelength, and a value for a range is a mean over photon energy. The dip is the lowest clear local minimum from 390 to 750 nm, and its place is only rough.", "The lowest plasmon is taken as the first energy at which ε₁ rises through zero with an ε₂ under 2, or under 5 if that zero is sharp. The strongest peak of energy loss can lie far higher. Over 8 eV ε₁ often grazes zero, so the plasmon can be many eV wide, and another zero could have counted. Its energy hasn't been tested against measurement."], "values": {"unscreened_plasma_energy_of_free_electrons_eV": 6.34, "least_unscreened_plasma_energy_over_polarisations_eV": 5.19, "polarisation_of_plasmon_and_onset": "along c", "lowest_plasmon_eV": 10.52, "interband_onset_eV": 0.48, "reflectance_percent": {"450 nm": 60, "550 nm": 62, "633 nm": 54, "650 nm": 52}, "permittivity_at_633_nm": {"ε1": 1.4, "ε2": 22}, "dip_in_reflectance": {"wavelength_nm": 700, "reflectance_percent": 50}, "interband_ε2": {"0.5 eV": 12, "0.75 eV": 14, "1 eV": 15, "1.25 eV": 16, "1.5 eV": 17, "2 eV": 22, "3 eV": 9.1, "5 eV": 3.3}, "colour_CIELAB": {"L*": 82, "a*": -6, "b*": 0, "C*": 6}, "sunlight_absorbed_by_an_opaque_piece_percent": 37, "daylight_through_a_10_nm_film_percent": 19, "width_of_hyperbolic_range_eV": 0.0, "absorption_of_a_small_sphere_in_water_um2_per_um3": {"400 to 700 nm": 18, "700 to 1350 nm": 7.1}, "mean_interband_ε2_from_800_to_2500_nm": 15}, "structure": {"cell": {"a": 4.009, "c": 3.74}, "sites": [["Li", "2e", 0, 0.5, 0.5], ["Ir", "1a", 0, 0, 0], ["Pd", "1c", 0.5, 0.5, 0], ["N", "1b", 0, 0, 0.5]], "relaxed_in": "r²SCAN", "starting_structure": "a calculated one from the Alexandria database"}, "ground_state": {"method": "r²SCAN", "program": "dft", "energy_above_hull_meV_per_atom": 20, "magnetic_order": "none"}, "notes_on_the_results": {"notes": ["The free electrons' plasma energy is 6.34 eV (5.2 across c and 8.2 along c). The plasmon is given for light polarised along c, where the crystal conducts best. That polarisation's ε₁ first rises through zero at 1.70 eV, but with an ε₂ of 17 that is too damped to count as a plasmon. The lowest zero that is sharp, or has little loss, is the plasmon at 10.52 eV.", "Up to 8 eV, the mean ε₂ of the transitions between bands has local peaks of 24 at 2.2 eV and 3.6 at 6.6 eV. For light polarised along c, the ε₂ of the transitions between bands first reaches 1 at 0.48 eV. A clear window, in which it stays under 1 just above the plasmon, is looked for only where the plasmon lies under 5 eV.", "At 633 nm, depending on the polarisation, it reflects 52% across c and 57% along c, a contrast of 6 points by the unrounded values.", "Between 0.5 and 5 eV, a small sphere of it in water absorbs with its most prominent peak at 1.68 eV, where its cross-section for each volume is 11 μm² per μm³ and ε is −1.8 + 16i for the polarisation that absorbs most. By 5 eV that cross-section has risen further, to 130. The sphere's plasmon needs ε₁ near −3.5 and a small ε₂.", "From 6.66 eV to 7.83 eV, ε₁ is negative for one polarisation and positive for another, and that is the widest of several such stretches. But to count as hyperbolic it has to be larger in size than ε₂ in both, and no such range is 0.05 eV wide. Within that stretch it comes nearest at 7.56 eV, where ε is 0.63 + 2.1i across c and −0.64 + 3.2i along c."]}, "run_times": {"this_property": ["r²SCAN single point with independent-particle optics (5 atoms, 972 k-points, 55 bands, k·p interpolation between the k-points): 47 s on 4 vCPUs (Intel Xeon)."]}}